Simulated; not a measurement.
{"subject": "Diffusion of one Cu adatom at a B step (with a triangular microfacet), with In in every second site of its edge, of Cu(111)", "series": ["Cu adatoms at a B step (with a triangular microfacet) of Cu(111), with a solute in its edge, in which the solute changes"], "substrate": "The cell has Cu₉₄In₂ and one adatom, in 10.07 × 11.81 Å at 90°, and is 24.2 Å high. It was cut from the fcc crystal (a = 3.561 Å in r²SCAN+rVV10), with close-packed rows along x, and its lowest 48 atoms are held. The slab is the vicinal (3 3 2) face, whose straight steps have no kinks and lie only five or six rows apart. The added element's arrangement is a chosen model, and wasn't compared with others, such as mixed, clustered or misfitted ones. The clean slab was relaxed in each semilocal method, also from one random shake, which found nothing lower by over 0.02 eV. No other reconstruction was tried, whatever the real face does.", "method": {"r²SCAN+rVV10": "Plane-wave PAW in the DFT code, with a cutoff of 450 eV (the middle of a smooth one), 3 × 3 k-points centred on Γ, Gaussian smearing of 0.15 eV extrapolated to zero, and a dipole correction. Sites and saddles were run without spin, unless a test of each found a lower magnetic state. Each site and saddle is converged to 0.03 eV/Å on DFT's own forces, and each saddle's DFT curvature along its path is negative or nearly zero, unless a doubt says otherwise. Forces had an SCF tolerance of 1e-6 eV an atom, which is looser than the default. Each energy had the default, and the program's search for lower electronic states.", "PBEsol": "Converged in the same way at its own lattice constant (+0.1%), with a cutoff of 420 eV. Its points began at r²SCAN+rVV10's, and it had no search of its own for other sites or paths.", "RPBE": "Converged in the same way at its own lattice constant (+3.2%), with a cutoff of 420 eV. Its points began at r²SCAN+rVV10's, and it had no search of its own for other sites or paths.", "search": "The learned potential PET-MAD-S v1.6.0, corrected to this case's 39 r²SCAN+rVV10 points, proposed the structures. From 24 unlike places it found 7 sites and traced 5 paths between sites, and 3 exchanges with one surface atom, of which DFT followed the lowest if it came within about 0.6 eV of the hops. Every energy here is DFT's, but which sites a saddle joins, and the stability of each point in other directions, rest on that corrected potential.", "left_out": "The energies have no zero-point or thermal part, and no spin–orbit coupling. The cell is neutral, and the surface has no defects but those named."}, "known_errors": ["Against 5 measured barriers along steps, r²SCAN+rVV10's median error is 35% (0.27 eV), and against 10 measured Ehrlich–Schwoebel barriers it is 0.15 eV (120% of their mean size), with 0.68 eV the worst. PBEsol's are 39% and 136%, and RPBE's 30% and 98%. Always guessing the median measured value would err by 18% and 0.05 eV (44%), so both miss our marks. It was noticed afterwards that one measured descent probably counts from a trap at the step's brink. Counted so, r²SCAN+rVV10's median error falls to 0.10 eV (85%), which still misses. Real steps have kinks, at which descent can be easier. On flat faces, mostly of metals, r²SCAN+rVV10's barriers have a median error of 26% against 87 measurements, which misses our mark of 20%.", "Against 26 measured adsorption energies of metal atoms, nearly all on metals, r²SCAN+rVV10's median error is 26% (0.53 eV; always guessing the measured median gives 15%), and it binds too strongly in 21. That misses our mark of 10%.", "A harder search from other starts, begun on another potential, was made for 7 random cases of this sort (1 slower one had not ended, and may do worse). It changed none of 27 barriers by over 0.03 eV, and 1 more had a value in only one of the searches. Rearranged structures are only met by chance, and it met one over 0.1 eV below the usual search's lowest in none of those cases.", "In 4 random cases at steps, one more layer with a finer k-mesh and more vacuum changed barriers by a mean of 0.02 eV (4% of their mean size) and at most 0.05 eV, and adsorption energies by a mean of 0.01 eV (1% or less of their mean size) and at most 0.01 eV. It changed one case's Ehrlich–Schwoebel barriers by more, from +0.09 to -0.06 eV by a hop, and from -0.07 to -0.16 by exchange. Wider terraces weren't tried. "], "meanings": "An adsorption energy is from the clean slab and the free atom, and is negative where the atom binds. The terrace's hop runs along the step, between the first and second rows behind the edge's own. A barrier for descending counts from the lowest site at the brink, or from the terrace's if the brink has none. An Ehrlich–Schwoebel barrier is the descent's saddle less that of the terrace's hop. In an exchange the adatom takes the place of an atom of the edge, and pushes it out to the step's foot. Exchange on the terrace and along the foot isn't covered, though on some (100) faces it is the terrace's easier move.", "doubts": ["Some of these results are doubtful; see the notes after them."], "energies_eV": {"barrier for hopping on the terrace": {"r²SCAN+rVV10": 0.051, "PBEsol": 0.053, "RPBE": 0.054}, "barrier for hopping along the step's foot": {"r²SCAN+rVV10": 0.374, "PBEsol": 0.386, "RPBE": 0.31}, "barrier for descending by a hop": {"r²SCAN+rVV10": 0.556, "PBEsol": 0.572, "RPBE": 0.43}, "Ehrlich–Schwoebel barrier, by a hop": {"r²SCAN+rVV10": 0.461, "PBEsol": 0.458, "RPBE": 0.33}, "barrier for descending by exchange": {"r²SCAN+rVV10": 0.065, "PBEsol": 0.065, "RPBE": 0.083}, "Ehrlich–Schwoebel barrier, by exchange": {"r²SCAN+rVV10": -0.03, "PBEsol": -0.049, "RPBE": -0.017}, "energy at the step's foot, from the terrace": {"r²SCAN+rVV10": -0.638, "PBEsol": -0.636, "RPBE": -0.469}, "adsorption energy at the step's foot": {"r²SCAN+rVV10": -3.787, "PBEsol": -3.723, "RPBE": -2.774}, "adsorption energy in the rearranged structure": {"r²SCAN+rVV10": -3.947}}, "agreement_between_methods": ["The barrier for hopping along the step's foot spans 0.076 eV among these 3 methods, or 21% of their mean size.", "The adsorption energy at the step's foot spans 1.013 eV among these 3 methods, or 30% of their mean size.", "Of descent by a hop and descent by exchange, descent by exchange is lower in r²SCAN+rVV10, PBEsol and RPBE.", "They agree on the sign of each energy that more than one of them gives."], "rates_per_second": {"about": "At 25, 100, 250 and 400 °C, for crossing one copy of that saddle from the site that its barrier counts from, by transition-state theory with no tunnelling or recrossing. Every method takes r²SCAN+rVV10's prefactors, which treat the adatom alone, on a held slab, as a quantum harmonic oscillator. The prefactors haven't been checked against measurements, and an error of 0.1 eV in a barrier changes a rate 49-fold at 25 °C and 5.6-fold at 400 °C.", "hopping on the terrace": {"prefactor": "2.0e12, 2.0e12, 2.0e12, 2.0e12 (from vibrations of 2.7, 2.7 and 5.8 THz at the site, and 3.6 and 5.9 THz across the saddle)", "note": "The barrier is under 3 kT from 25 °C in r²SCAN+rVV10, PBEsol and RPBE. The motion is then no longer by separate hops, and the rate is only a scale.", "r²SCAN+rVV10": "2.8e11, 4.1e11, 6.5e11, 8.3e11", "PBEsol": "2.6e11, 3.9e11, 6.2e11, 8.1e11", "RPBE": "2.5e11, 3.7e11, 6.1e11, 7.9e11", "fastest_over_slowest": "1.1, 1.1, 1.1, 1.1"}, "hopping along the step's foot": {"prefactor": "2.8e12, 2.8e12, 2.8e12, 2.8e12 (from vibrations of 2.8, 4.6 and 5.1 THz at the site, and 3.9 and 5.9 THz across the saddle)", "r²SCAN+rVV10": "1.4e6, 2.5e7, 7.1e8, 4.5e9", "PBEsol": "8.5e5, 1.7e7, 5.4e8, 3.7e9", "RPBE": "1.6e7, 1.8e8, 2.9e9, 1.4e10", "fastest_over_slowest": "19, 11, 5.4, 3.7"}, "descending by a hop": {"prefactor": "6.2e12, 6.2e12, 6.2e12, 6.2e12 (from vibrations of 2.3, 2.9 and 5.8 THz at the site, and 1.1 and 5.9 THz across the saddle)", "r²SCAN+rVV10": "2.5e3, 1.9e5, 2.7e7, 4.2e8", "PBEsol": "1.3e3, 1.2e5, 1.9e7, 3.2e8", "RPBE": "3.4e5, 9.7e6, 4.5e8, 3.7e9", "fastest_over_slowest": "2.5e2, 83, 23, 12"}, "descending by exchange": {"prefactor": "2.0e12, 2.0e12, 2.0e12, 2.0e12 (assumed to be that for hopping on the terrace, so these rates may be tenfold off or more)", "note": "The barrier is under 3 kT from 25 °C in r²SCAN+rVV10 and PBEsol, and from 100 °C in RPBE. The motion is then no longer by separate hops, and the rate is only a scale.", "r²SCAN+rVV10": "1.6e11, 2.7e11, 4.7e11, 6.5e11", "PBEsol": "1.6e11, 2.7e11, 4.7e11, 6.5e11", "RPBE": "7.9e10, 1.5e11, 3.2e11, 4.8e11", "fastest_over_slowest": "2, 1.8, 1.5, 1.4"}}, "sites_and_saddles_in_r²SCAN+rVV10": {"terrace site": {"nearest_neighbours_A": "1 Cu at 2.34, 2 Cu at 2.35", "distance_beyond_the_edge's_row_A": -2.86, "height_over_the_edge's_row_A": 1.88, "most_displaced_atom_of_the_slab": "Cu, by 0.04 Å", "adatom's_Bader_charge_e": 0.04, "adatom's_Hirshfeld_moment_muB": 0.0, "change_in_the_work_function_eV": -0.27, "atoms_around_the_adatom_A": "Cu 0.00 0.00 0.00; Cu 0.00 -1.13 -2.05; Cu 1.28 1.04 -1.67; Cu -1.29 1.04 -1.67; Cu 0.00 3.13 -1.33; Cu 2.51 -1.09 -2.01; Cu -2.51 -1.09 -2.01; Cu 1.26 0.00 -3.92; Cu -1.26 0.00 -3.92; Cu 0.00 2.16 -3.57"}, "saddle on the terrace": {"energy_over_the_terrace_site_eV": 0.051, "nearest_neighbours_A": "2 Cu at 2.29, 1 Cu at 2.70, 1 Cu at 2.72", "distance_beyond_the_edge's_row_A": -3.22, "height_over_the_edge's_row_A": 1.86, "most_displaced_atom_of_the_slab": "Cu, by 0.13 Å", "adatom's_Bader_charge_e": 0.04, "adatom's_Hirshfeld_moment_muB": 0.0, "change_in_the_work_function_eV": -0.26, "adatom's_rough_share_of_the_motion_along_the_path": 0.99, "atoms_around_the_adatom_A": "Cu 0.00 0.00 0.00; Cu 0.68 -0.79 -2.04; Cu -0.67 1.46 -1.64; Cu -1.82 -0.74 -1.86; Cu 1.85 1.32 -1.49; Cu -0.60 -2.89 -2.32; Cu -3.15 1.39 -1.56; Cu 3.18 -0.76 -1.95; In 0.62 3.72 -0.82; Cu -0.61 0.36 -3.85; Cu 1.92 -2.89 -2.34"}, "site at the brink": {"energy_over_the_terrace_site_eV": -0.044, "nearest_neighbours_A": "1 Cu at 2.31, 2 Cu at 2.38", "distance_beyond_the_edge's_row_A": -1.2, "height_over_the_edge's_row_A": 1.84, "most_displaced_atom_of_the_slab": "Cu, by 0.12 Å", "adatom's_Bader_charge_e": 0.02, "adatom's_Hirshfeld_moment_muB": 0.0, "change_in_the_work_function_eV": -0.27, "atoms_around_the_adatom_A": "Cu 0.00 0.00 0.00; Cu 0.00 1.61 -1.65; Cu 1.26 -0.64 -1.91; Cu -1.27 -0.64 -1.91; In 2.51 1.66 -1.10; In -2.52 1.66 -1.10; Cu 0.00 -2.76 -2.27; Cu 0.00 0.52 -3.83"}, "saddle of the descent by a hop": {"energy_over_the_terrace_site_eV": 0.512, "nearest_neighbours_A": "1 Cu at 2.22", "distance_beyond_the_edge's_row_A": 0.75, "height_over_the_edge's_row_A": 1.88, "most_displaced_atom_of_the_slab": "Cu, by 0.19 Å", "adatom's_Bader_charge_e": 0.0, "adatom's_Hirshfeld_moment_muB": 0.0, "change_in_the_work_function_eV": -0.3, "adatom's_rough_share_of_the_motion_along_the_path": 0.97, "atoms_around_the_adatom_A": "Cu 0.00 0.00 0.00; Cu 0.00 -0.46 -2.17; In 2.46 -0.18 -1.40; In -2.46 -0.18 -1.40; Cu 1.26 -2.57 -2.32; Cu -1.26 -2.57 -2.32; Cu 1.27 0.79 -3.80; Cu -1.27 0.80 -3.80"}, "saddle of the descent by exchange": {"energy_over_the_terrace_site_eV": 0.021, "nearest_neighbours_A": "1 Cu at 2.29, 2 Cu at 2.39", "distance_beyond_the_edge's_row_A": -0.91, "height_over_the_edge's_row_A": 1.65, "most_displaced_atom_of_the_slab": "Cu, by 0.58 Å", "adatom's_Bader_charge_e": -0.02, "adatom's_Hirshfeld_moment_muB": 0.0, "change_in_the_work_function_eV": -0.18, "adatom's_rough_share_of_the_motion_along_the_path": 0.2, "atoms_around_the_adatom_A": "Cu 0.00 0.00 0.00; Cu 0.01 1.76 -1.47; Cu -1.24 -0.98 -1.79; Cu 1.26 -0.98 -1.78; In -2.47 1.30 -0.97; In 2.49 1.30 -0.97; Cu 0.01 0.24 -3.63; Cu 0.01 -3.09 -2.16"}, "site at the step's foot": {"energy_over_the_terrace_site_eV": -0.638, "nearest_neighbours_A": "1 Cu at 2.37, 1 Cu at 2.40, 1 Cu at 2.46, 1 Cu at 2.48, 1 In at 2.62", "distance_beyond_the_edge's_row_A": 2.24, "height_over_the_edge's_row_A": -0.08, "most_displaced_atom_of_the_slab": "In, by 0.18 Å", "adatom's_Bader_charge_e": -0.01, "adatom's_Hirshfeld_moment_muB": 0.0, "change_in_the_work_function_eV": -0.06, "atoms_around_the_adatom_A": "Cu 0.00 0.00 0.00; Cu -1.10 1.13 -1.77; Cu 0.20 -1.06 -2.14; Cu -1.04 -2.22 -0.28; Cu 1.45 1.08 -1.70; In 1.50 -2.13 0.27; Cu -2.31 -1.02 -2.07; Cu 0.19 3.20 -1.34; Cu 2.72 -1.04 -2.08; In -3.56 -2.04 0.16; Cu -3.59 1.09 -1.73; Cu -1.07 0.00 -4.02"}, "saddle along the step's foot": {"energy_over_the_terrace_site_eV": -0.265, "nearest_neighbours_A": "1 Cu at 2.37, 2 Cu at 2.42, 1 In at 2.51", "distance_beyond_the_edge's_row_A": 1.69, "height_over_the_edge's_row_A": -0.1, "most_displaced_atom_of_the_slab": "In, by 1.12 Å, with its neighbours 1 Cu at 2.51, 2 Cu at 2.58, 1 Cu at 2.70, 1 Cu at 2.71 Å", "adatom's_Bader_charge_e": -0.03, "adatom's_Hirshfeld_moment_muB": 0.0, "change_in_the_work_function_eV": -0.14, "adatom's_rough_share_of_the_motion_along_the_path": 0.8, "atoms_around_the_adatom_A": "Cu 0.00 0.00 0.00; Cu 0.00 1.68 -1.67; Cu -1.25 -0.49 -2.01; Cu 1.25 -0.49 -2.01; In 0.00 -2.29 1.04; Cu -2.34 -1.64 -0.15; Cu 2.34 -1.64 -0.15; Cu -2.50 1.62 -1.59; Cu 2.51 1.62 -1.59; Cu 0.00 -2.67 -2.35; Cu 0.00 0.54 -3.92; Cu -1.28 -3.88 -0.53; Cu 1.29 -3.88 -0.52; Cu -1.27 3.75 -1.26; Cu 1.27 3.75 -1.26"}, "rearranged structure": {"energy_over_the_terrace_site_eV": -0.799, "nearest_neighbours_A": "1 Cu at 2.43, 2 Cu at 2.46, 2 Cu at 2.48, 1 Cu at 2.50, 1 Cu at 2.54, 1 In at 2.69", "distance_beyond_the_edge's_row_A": -0.01, "height_over_the_edge's_row_A": 0.03, "most_displaced_atom_of_the_slab": "In, by 2.43 Å, with its neighbours 1 Cu at 2.66, 2 Cu at 2.67, 1 Cu at 2.69, 1 Cu at 2.74 Å", "adatom's_Bader_charge_e": -0.08, "adatom's_Hirshfeld_moment_muB": 0.0, "change_in_the_work_function_eV": -0.07, "atoms_around_the_adatom_A": "Cu 0.00 0.00 0.00; Cu 0.00 -0.98 -2.22; Cu 2.46 0.00 0.03; Cu -2.46 0.02 -0.01; Cu -1.25 -2.11 -0.34; Cu 1.25 -2.12 -0.34; Cu -1.26 1.21 -1.79; Cu 1.25 1.18 -1.87; In 1.24 2.30 0.63; Cu 2.52 -0.98 -2.22; Cu -2.52 -0.97 -2.23; Cu -0.02 3.36 -1.46"}}, "clean_surface": {"work_function_eV": {"r²SCAN+rVV10": 4.73, "PBEsol": 4.69, "RPBE": 4.39}}, "free_atom": {"moment_muB": {"r²SCAN+rVV10": 1.0, "PBEsol": 1.0, "RPBE": 1.0}}, "notes_on_the_results": {"doubts": ["The search met a structure in which the atom has gone beneath the surface, or displaced or reacted with its atoms, and which is 0.16 eV lower in r²SCAN+rVV10. So any barriers are those of a metastable adatom, and the barrier to that structure, which wasn't calculated, may be lower."]}, "run_times": ["r²SCAN+rVV10 relaxation of a bulk metal in the DFT code (1 atoms): 8 s on 8 vCPUs (AMD EPYC).", "r²SCAN+rVV10 relaxation of a clean slab (96 atoms): 686 s on 16 vCPUs (AMD EPYC).", "search for sites and paths on the learned potential PET-MAD-S v1.6.0 (97 atoms): 697 s on 8 vCPUs (AMD EPYC).", "r²SCAN+rVV10 single points that steer the search in the DFT code, 6 runs (97 atoms): 62 to 276 s each on 16 vCPUs (AMD EPYC).", "search for sites and paths on the learned potential PET-MAD-S v1.6.0, corrected to the DFT points so far, 4 runs (97 atoms): 356 to 1,050 s each on 8 vCPUs (AMD EPYC).", "r²SCAN+rVV10 points that settle a minimum, and its search for lower states, in the DFT code, 6 runs (97 atoms): 819 to 1,147 s each on 16 vCPUs (AMD EPYC).", "r²SCAN+rVV10 points that settle a saddle, and its search for lower states, in the DFT code, 6 runs (97 atoms): 229 to 1,141 s each on 16 vCPUs (AMD EPYC).", "r²SCAN+rVV10 single point of a clean slab, with the search for lower states, in the DFT code (96 atoms): 823 s on 16 vCPUs (AMD EPYC).", "r²SCAN+rVV10 states of a free atom in the DFT code (1 atoms): 31 s on 8 vCPUs (AMD EPYC).", "r²SCAN+rVV10 single points for the adatom's vibrations in the DFT code, 6 runs (97 atoms): 388 to 510 s each on 16 vCPUs (AMD EPYC).", "PBEsol relaxation of a bulk metal in the DFT code (1 atoms): 7 s on 8 vCPUs (AMD EPYC).", "PBEsol relaxation of a clean slab, 2 runs (96 atoms): 65 to 536 s each on 16 vCPUs (AMD EPYC).", "PBEsol single point of a clean slab, with the search for lower states, in the DFT code (96 atoms): 592 s on 16 vCPUs (AMD EPYC).", "PBEsol states of a free atom in the DFT code (1 atoms): 11 s on 8 vCPUs (AMD EPYC).", "PBEsol points that settle a minimum, and its search for lower states, in the DFT code, 3 runs (97 atoms): 464 to 506 s each on 16 vCPUs (AMD EPYC).", "PBEsol points that settle a saddle, and its search for lower states, in the DFT code, 5 runs (97 atoms): 521 to 874 s each on 16 vCPUs (AMD EPYC).", "RPBE relaxation of a bulk metal in the DFT code (1 atoms): 6 s on 8 vCPUs (AMD EPYC).", "RPBE relaxation of a clean slab, 2 runs (96 atoms): 76 to 574 s each on 16 vCPUs (AMD EPYC).", "RPBE single point of a clean slab, with the search for lower states, in the DFT code (96 atoms): 578 s on 16 vCPUs (AMD EPYC).", "RPBE states of a free atom in the DFT code (1 atoms): 11 s on 8 vCPUs (AMD EPYC).", "RPBE points that settle a minimum, and its search for lower states, in the DFT code, 3 runs (97 atoms): 472 to 526 s each on 16 vCPUs (AMD EPYC).", "RPBE points that settle a saddle, and its search for lower states, in the DFT code, 5 runs (97 atoms): 571 to 740 s each on 16 vCPUs (AMD EPYC)."]}